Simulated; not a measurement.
{"formula": "MgH2Cl2", "space_group": "C2/m", "property": "electric field gradients and quadrupole couplings", "method": {"name": "r²SCAN+rVV10", "program": "dft", "known_error": "In our tests on 74 crystals, 83 quadrupole couplings of various elements lay typically 10% from the measured ones, and within 25% four times in five, though small ones can be far off."}, "notes": ["The gradients are for atoms at rest. Vzz is the tensor's principal value of largest size. A coupling is the size of eQVzz/h, for the isotope's tabulated quadrupole moment Q (Stone, IAEA, INDC(NDS)-0833, 2021).", "Our tests had no ²H.", "The remaining notes are on the crystal's structure and ground state.", "The gap in r²SCAN+rVV10 is typically 20 to 30% too narrow, by our tests."], "structure": {"cell": {"a": 6.267, "b": 3.621, "c": 8.261, "beta": 90.77}, "sites": [["Mg", "2a", 0, 0, 0], ["H", "4i", 0.056, 0, 0.5156], ["Cl", "4i", 0.3305, 0, 0.8341]], "relaxed_in": "r²SCAN+rVV10", "starting_structure": "a calculated one from the Alexandria database"}, "values": {"sites": {"Mg": {"Vzz_1e21_V_per_m2": 0.24, "asymmetry": 0.03, "isotope": "25Mg", "quadrupole_coupling_size_MHz": 1.15, "highest_NQR_line_MHz": 0.346}, "H": {"Vzz_1e21_V_per_m2": 3.26, "asymmetry": 0.0, "isotope": "2H", "quadrupole_coupling_size_MHz": 0.225, "highest_NQR_line_MHz": 0.169}, "Cl": {"Vzz_1e21_V_per_m2": -2.14, "asymmetry": 0.01, "Vzz_axis": "along c", "isotope": "35Cl", "quadrupole_coupling_size_MHz": 4.23, "highest_NQR_line_MHz": 2.11}}}, "ground_state": {"method": "r²SCAN+rVV10", "program": "dft", "energy_above_hull_meV_per_atom": 8, "magnetic_order": "none"}, "notes_on_the_results": {"notes": ["By Löwdin's projections, Cl's p orbital along the axis of Vzz holds 1.93 electrons, and the two across it 1.90 each on average. These counts move charge from anions to cations, so they compare only between sites with like neighbours, and to about 0.03 electron. In our tests an imbalance of under 0.2 electron followed the gradient poorly."]}, "run_times": {"this_property": ["r²SCAN+rVV10 single point with electric field gradients (5 atoms, 400 k-points): 10 s on 4 vCPUs (Intel Xeon).", "r²SCAN+rVV10 single point (5 atoms, 400 k-points): 12 s on 4 vCPUs (Intel Xeon).", "Together these used 88 vCPU-seconds."]}}